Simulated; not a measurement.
{"formula": "BaSm2PtO5", "space_group": "P4/mbm", "property": "point defect", "of": {"defect": "interstitial H"}, "method": {"name": "HSE06 supercell at one k-point, with the atoms held where r²SCAN left them after a search in PBEsol, and corrected for its size", "program": "VASP 6.6.1, with our DFT code for the band gap and the permittivities, and pydefect 0.10.1 for the correction", "known_error": "Hydrogen's levels were 0.09 eV from measured ones on average in eight semiconductors, though in wide gaps it came out deep where a shallow state is also seen."}, "notes": ["Charges from +1 to −3 were calculated, in a supercell of 72 atoms whose images lie 11.1 Å apart. There, at one mean-value k-point, away from Γ, VASP relaxed 19 defect structures with PBEsol, and then, with r²SCAN, the best at each charge that the defect held. A relaxation stops, often at its first step in the second functional, once it is predicted to gain under 4 meV more in the first or 8 meV in the second, and that gain is counted. One that runs out of steps may have up to 50 meV left. The size correction (after Kumagai and Oba) uses a static permittivity of 23 to 24 by axis.", "The study in r²SCAN has these doubts. A charge more negative than −1 would be unusual for this defect, and isn't counted. Its last electrons may be trapped on the host's atoms beside it. Whether a charge more negative than −1 is stable isn't known, since that turns on an energy that this method can't give. The hybrid ran only on its structures, so a level beside a charge of −2 isn't settled here either.", "Only its likeliest places were calculated, so a lower one may have been missed. Only the nearest neighbours are listed, so longer bonds may be left out.", "In such a compound of Pt, HSE06's gap may be too wide as well as too narrow, and the levels' depths err with it.", "The remaining notes are on the crystal's structure and ground state.", "Sm is calculated as trivalent, with its 4f electrons held in the core, so their moment and levels are left out. Its PAW file is pslibrary's, regenerated with an added f projector that was set by agreement with VASP.", "Sm's empty 4f level may really lie below the conduction band, and narrow the gap.", "The gap in r²SCAN is usually too narrow, unless a real 4f level lies inside it.", "With spin–orbit coupling a gap in r²SCAN is usually too narrow, so it needn't be nearer the real one than the gap without.", "The ground state's values with spin–orbit coupling are our DFT code's without it, plus the changes that VASP finds in r²SCAN, since our DFT code can't add it with our PAW files that hold 4f electrons in the core."], "caution": "Some of these results are doubtful; see the notes after them.", "values": {"host_band_gap_eV": 3.9, "stable_charges": [1, -1], "further_charges_may_be_stable": true, "transition_levels": [{"charges": "+1/-1", "above_valence_band_eV": 2.84, "below_conduction_band_eV": 1.05}]}, "structure": {"cell": {"a": 6.683, "c": 5.915}, "sites": [["Ba", "2a", 0, 0, 0], ["Sm", "4h", 0.1734, 0.6734, 0.5], ["Pt", "2d", 0, 0.5, 0], ["O", "2b", 0, 0, 0.5], ["O", "8k", 0.3603, 0.8603, 0.256]], "relaxed_in": "r²SCAN", "starting_structure": "a measured one from the Crystallography Open Database"}, "ground_state": {"method": "r²SCAN", "program": "our DFT code", "energy_above_hull_meV_per_atom": 0, "magnetic_order_without_4f_moments": "none"}, "notes_on_the_results": {"notes": ["VASP then ran HSE06 on six of the defect's structures and on the perfect cell, with the atoms held. Those are the states that were stable in r²SCAN or might become so, and the hybrid hasn't tested any other charge. The valence-band top is the perfect cell's highest level, moved by r²SCAN's step from its k-point to the true top, and the gap of 3.9 eV is HSE06's by our DFT code. These values leave out spin–orbit coupling, which narrows the ground state's gap by 0.14 eV. The 4f electrons of Sm are held in the core, so any band edge, level or trapping that they would bring is left out.", "As the Fermi level rises through the gap, the defect's charge seems to go from +1 to −1, then −3. (+1/−1) lies 2.84 eV above the valence-band top and 1.05 eV below the conduction-band bottom. It takes more than one electron at once (negative U), and there the charge 0 lies 0.51 eV higher. (−1/−3) isn't settled, and came out 3.64 eV above the valence-band top and 0.26 eV below the conduction-band bottom. It takes more than one electron at once, but there the charge −2 lies 0.04 eV higher, so near that a negative U isn't shown.", "Counting from the valence-band top, the study from r²SCAN's energies, in the same gap, has (+1/−1) at 2.78 eV; (−1/−2) at 3.69 eV; (−2/−3) at 3.82 eV. Not all of that study's levels are settled.", "At a charge of +1, it has 1 O at 0.98 Å. At a charge of −1, it has 1 Pt at 1.95 Å, 1 Sm at 2.24 Å, 1 O at 2.27 Å and 2 Ba at 2.50 Å. At a charge of −3, it has 1 Pt at 1.87 Å, 1 Sm at 2.37 Å and 2 Ba at 2.47 to 2.52 Å.", "That near the conduction-band bottom, and at so high a charge, (−1/−3) may not lie in the gap at all, given the error of the correction for the cell's size.", "The remaining notes are on the crystal's structure and ground state.", "The ground state's band edges weren't searched for again with spin–orbit coupling, so its gap with that may be too wide."]}, "run_times": {"this_property": ["Our DFT code, r²SCAN single point (18 atoms, 36 k-points): 8 s on 4 vCPUs (AMD EPYC).", "Our DFT code, HSE06 single point with band energies (18 atoms, 36 k-points, bands at 3 k-points): 2.1 min on 16 vCPUs (AMD EPYC).", "Our DFT code, r²SCAN single point with band energies (18 atoms, 5×5×5 k-mesh, bands at 4 k-points): 15 s on 4 vCPUs (AMD EPYC).", "Our DFT code, r²SCAN DFPT Γ-point phonons, permittivity and Born charges with their ground state (18 atoms, 36 k-points, 128-point k-mesh for the field's response in a reduced basis): 4.1 min on 16 vCPUs (AMD EPYC).", "pydefect, finite-size charge corrections, 29 runs: 2 to 3 s each on 4 vCPUs, summing to 68 s.", "Its runs, timed or not, include those on the perfect crystal, and the semilocal search for the defect's structures."]}}